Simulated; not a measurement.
{"formula": "Mg2TeS", "space_group": "P3m1", "property": "point defect", "of": {"defect": "F on S's site"}, "method": {"name": "r²SCAN+rVV10 supercell at one k-point, searched from several starting structures in PBEsol, corrected for its size, and set against HSE06's band edges", "program": "VASP 6.6.1, with our DFT code for the band edges and the permittivity, and pydefect 0.10.1 for the correction"}, "notes": ["Charges from +1 to −1 were calculated, in a supercell of 48 atoms whose images lie 11.0 Å apart. There, at one mean-value k-point, away from Γ, VASP relaxed eleven defect structures with PBEsol, and then, with r²SCAN+rVV10, the best at each charge that the defect held. A relaxation stops, often at its first step in the second functional, once it is predicted to gain under 4 meV more in the first or 8 meV in the second, and that gain is counted. One that runs out of steps may have up to 50 meV left. The size correction (after Kumagai and Oba) uses a static permittivity of 7.0 to 7.7 by axis.", "The remaining notes are on the crystal's structure and ground state.", "The gap in r²SCAN+rVV10 is typically 20 to 30% too narrow, by our tests.", "With spin–orbit coupling a gap in r²SCAN+rVV10 is usually too narrow, so it needn't be nearer the real one than the gap without."], "caution": "Some of these results are doubtful; see the notes after them.", "values": {"host_band_gap_eV": 2.4, "stable_charges": [1, 0, -1], "transition_levels": [{"charges": "+1/0", "above_valence_band_eV": 1.98, "below_conduction_band_eV": 0.42}, {"charges": "0/-1", "above_valence_band_eV": 2.05, "below_conduction_band_eV": 0.35}], "formation_energy_with_fermi_level_at_valence_band_top_eV": {"+1": -0.38, "0": 1.6, "-1": 3.65}, "formation_energy_with_fermi_level_in_mid_gap_eV": 0.82, "growth_for_these_energies": {"favours_the_defect": "most", "chemical_potentials_from_elements_at_0_K_eV": {"F": -5.81, "S": -3.4}, "in_equilibrium_with": ["the phases into which the crystal would decompose, in its place", "elemental Mg", "solid MgS from the Materials Project", "solid MgF₂ from the Materials Project"]}, "unpaired_electrons": {"+1": 0, "0": 1, "-1": 0}, "capture_of_a_carrier": {"charge_before": 0, "captures": "hole", "zero_phonon_line_eV": 1.98, "relaxation_energy_eV": 1.05, "mean_phonon_energy_meV": 26, "huang_rhys_factor": 40.3, "classical_barrier_to_nonradiative_capture_eV": 0.21, "emission_peak_if_radiative_eV": 0.93, "emission_width_at_300_K_eV": 0.57}}, "structure": {"cell": {"a": 4.275, "c": 6.96}, "sites": [["Mg", "1a", 0, 0, 0], ["Mg", "1b", "1/3", "2/3", 0.4371], ["Te", "1a", 0, 0, 0.5984], ["S", "1b", "1/3", "2/3", 0.0867]], "relaxed_in": "r²SCAN+rVV10", "starting_structure": "a calculated one from the Open Quantum Materials Database"}, "ground_state": {"method": "r²SCAN+rVV10", "program": "our DFT code", "energy_above_hull_meV_per_atom": 91, "magnetic_order": "none"}, "notes_on_the_results": {"notes": ["Aligned by the mean electrostatic potential, HSE06's valence-band top lies 0.30 eV below r²SCAN+rVV10's, and its conduction-band bottom 0.03 eV above r²SCAN+rVV10's, whose gap is 2.07 eV with the supercell's settings. These values leave out spin–orbit coupling, which narrows the ground state's gap by 0.27 eV. Unless it is said below, a deep level stays put while those edges move, so its depth changes by that edge's shift.", "At a charge of +1, it has 2 Mg at 1.92 Å, where S had 4 Mg at 2.44 to 2.54 Å (of which 2 Mg are now 4.07 Å away), and lies 1.0 Å off the site, and 2 Mg atoms have moved 0.8 to 0.9 Å away from the defect's site. At a charge of 0, with one unpaired electron and 53% of the atoms' spin on three Mg, one F and one Te, it has 2 Mg at 1.91 Å, where S had 4 Mg at 2.44 to 2.54 Å (of which 2 Mg are now 3.46 to 3.50 Å away), and lies 1.1 Å off the site. At a charge of −1, it has 3 Mg at 2.02 to 2.18 Å, where S had 4 Mg at 2.44 to 2.54 Å (of which 1 Mg is now 3.74 Å away), and lies 1.3 Å off the site, and one Mg atom has moved 0.7 Å towards the defect's site.", "These energies put the crystal 91 meV per atom above its competing phases of other formulas, so it is taken as level with them, which narrows the chemical potentials' range or fixes them.", "At a charge of 0 the defect can capture a hole from the valence-band top, which frees 1.98 eV. The atoms then move, by 6.7 amu^½ Å in mass-weighted distance, and give 1.05 eV to phonons, so the emission peaks at 0.93 eV. Of that relaxation, 0.16 eV is the correction for the cell's size, mostly for the ions' polarisation beyond it. The motion and its forces are only those within the cell. By the forces that set off that motion, the phonons' mean energy is 26 meV, and so the Huang–Rhys factor is 40. That makes the band 0.39 eV wide at half its height in the cold, and 0.57 eV at 300 K. The two states' parabolas cross 0.21 eV up, which is the classical barrier to capture without light. Any error in HSE06's gap passes into these energies. Stiff modes rule the phonons' mean energy, so the Huang–Rhys factor is a lower bound. In our tests in GaN, this method's emission peaks were 0.15 to 0.9 eV too low.", "F₂ is taken as no richer than at 1000 K and 1 bar, and all else is at 0 K. With the Fermi level less than 0.38 eV above the valence-band top its energy is below zero, so it would form until it had pushed the Fermi level back. No growth is in equilibrium with so unstable a crystal. Its own atoms' chemical potentials are on average 0.09 eV higher than those that are used, and one element's may be many times that, which would shift the formation energies, but not the levels.", "The charge 0 is stable by only 0.04 eV, which is within this method's error, so it may not be stable at all. Only the nearest neighbours are listed, so longer bonds may be left out.", "The remaining notes are on the crystal's structure and ground state.", "Another structure of this formula, one from Alexandria in space group I-42d, lies 35 meV per atom below the crystal."], "on_the_method": {"known_error": "Twenty donors' levels were 0.15 eV from measured ones on average, but the seven deeper than 0.1 eV were 0.4 off and the worst 1.4; formation energies were 0.5 eV off for Schottky and Frenkel pairs, nearly all in halides, and a like calculation of neutral oxygen vacancies was 0.8 eV off."}}, "run_times": {"this_property": ["Our DFT code, r²SCAN single point, 2 runs (4 atoms): 9 s (108 k-points) and 10 s (450 k-points) on 4 vCPUs (AMD EPYC).", "Our DFT code, r²SCAN single point with band energies, 2 runs (4 atoms, 108 k-points): 6 s (bands at 3 k-points) and 11 s (bands at 69 k-points) on 4 vCPUs (AMD EPYC).", "Our DFT code, HSE06 single point (4 atoms, 108 k-points): 23 s on 16 vCPUs (Intel Xeon).", "Our DFT code, r²SCAN single point with band energies (4 atoms, 240 k-points, bands at 4 k-points): 4 s on 4 vCPUs (Intel Xeon).", "Our DFT code, r²SCAN DFPT Γ-point phonons, permittivity and Born charges with their ground state (4 atoms, 196 k-points, further k-points of its own for the field's response): 49 s on 4 vCPUs (Intel Xeon).", "pydefect, finite-size charge corrections, 12 runs: 1 to 3 s each on 4 vCPUs (AMD EPYC), summing to 25 s.", "Its runs, timed or not, include those on the perfect crystal, and any on an element, but not those behind its hull of competing phases."]}}